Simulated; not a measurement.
{"formula": "CaNi4Ge", "space_group": "Cmmm", "property": "relaxed structure and formation energy", "method": {"name": "r²SCAN", "program": "dft", "known_error": "On alloys and other crystals with few anions or none in our tests, it missed measured formation enthalpies by 0.05 eV per atom and volumes by 1.5% on average. Its competing phases and elements may have used any of our builds. Put on one zero, their energies agreed within 0.13 meV per atom in nine of ten, but about one magnetic run in fifty ended in another state."}, "notes": ["A learned potential took the relaxation's first steps, and DFT finished it. No distortion of lower symmetry was looked for, except any that an order of spins or orbitals brings, so the crystal may be unstable against one.", "The hull is built from a list of measured and predicted phases of these elements, in the same method. Most of those were relaxed by a learned potential and then loosely by DFT, which in a few left the potential's cell as it was.", "In our tests the cohesive energies of 22 transition metals missed by 0.4 eV per atom on average, and a compound carries its elements' errors in proportion.", "The states at the Fermi level are averaged over about 0.1 eV.", "A label such as Ni1 counts that element's sites, in the structure's order.", "The formation energy is relative to fcc Ca, ferromagnetic fcc Ni and diamond Ge.", "Our list of phases has no other structure of this formula, so none was compared."], "values": {"formation_energy_eV_per_atom": -0.305, "energy_above_hull_meV_per_atom": 0, "cohesive_energy_eV_per_atom": 4.4, "band_gap_eV": 0.0, "states_at_fermi_level_per_eV_per_atom": 0.56, "unenhanced_sommerfeld_coefficient_mJ_per_K2_per_mol_of_atoms": 1.32, "density_g_per_cm3": 6.97, "volume_Å3_per_atom": 13.81, "magnetic_order": "none", "dimensions_of_bonding": 3, "is_polar": false, "nearest_neighbours_Å": {"Ni–Ge": 2.41, "Ni–Ni": 2.44, "Ca–Ni": 2.81}, "neighbours": {"Ca": "14 Ni (2 at 2.81, 4 at 2.87 and 8 at 3.14 Å) and 4 Ge at 3.19 Å", "Ni1": "6 Ni (4 at 2.44 and 2 at 2.51 Å), 2 Ge at 2.45 Å and 4 Ca at 3.14 Å [icosahedron]", "Ni2": "2 Ge at 2.41 Å, 7 Ni (4 at 2.44, 1 at 2.78 and 2 at 2.89 Å) and 3 Ca (1 at 2.81 and 2 at 2.87 Å)", "Ge": "8 Ni (4 at 2.41 and 4 at 2.45 Å) and 4 Ca at 3.19 Å [icosahedron]"}, "shortest_distances_of_other_pairs_Å": {"Ca–Ca": 3.93, "Ge–Ge": 3.93}, "lowest_mixture_of_other_formulas": [{"formula": "CaNi2Ge", "space_group": "P6_3/mmc", "share_of_atoms": 0.667, "formation_energy_eV_per_atom": -0.449, "structure_is_by_analogy": true}, {"formula": "Ni", "share_of_atoms": 0.333}], "energy_above_that_mixture_meV_per_atom": -5}, "structure": {"cell": {"a": 5.029, "b": 8.39, "c": 3.926}, "sites": [["Ca", "2a", 0, 0, 0], ["Ni", "4f", 0.25, 0.25, 0.5], ["Ni", "4i", 0, 0.3344, 0], ["Ge", "2c", 0.5, 0, 0.5]], "relaxed_in": "r²SCAN", "before_relaxation": {"source": "a guess, made by putting other elements into another crystal's structure, and relaxing or resizing it with learned potentials", "space_group": "Cmmm", "cell": {"a": 5.04, "b": 8.369, "c": 3.932}, "sites": [["Ca", "2a", 0, 0, 0], ["Ni", "4f", 0.25, 0.25, 0.5], ["Ni", "4i", 0, 0.3361, 0], ["Ge", "2c", 0.5, 0, 0.5]]}}, "notes_on_the_results": {"notes": ["The relaxed crystal is itself among the listed phases, one built by analogy with a form of CeNi₄Si.", "No lower state came from starting with parallel or opposed spins."]}, "run_times": {"relaxation_and_ground_state": ["The learned potential PET-OMat, first guess at the structure, which DFT may not use (6 atoms): 7 s on 4 vCPUs (Intel Xeon).", "r²SCAN single point, 10 runs: from 7 s (6 atoms, 360 k-points, light settings) to 22 s (6 atoms, 360 k-points, spin-polarised, light settings) on 4 vCPUs (AMD EPYC), summing to 2.3 min.", "r²SCAN single point (12 atoms, 180 k-points, spin-polarised, light settings): 9 s on 16 vCPUs (AMD EPYC).", "r²SCAN relaxation (6 atoms, 504 k-points, 7 steps): 19 s on 4 vCPUs (AMD EPYC).", "r²SCAN single point with band energies (6 atoms, 576 k-points, bands at 408 k-points): 8 s on 16 vCPUs (AMD EPYC).", "Together these used 15 vCPU-minutes."]}}